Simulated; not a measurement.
{"formula": "TaNbO4", "space_group": "I4_1md", "property": "band gap under pressure", "method": {"name": "r²SCAN, from cells of slightly less and more volume with the shape and atoms relaxed, at 0 K", "program": "dft", "known_error": "In our tests of r²SCAN on nine mostly stiff crystals without moments, the gap's dE/d ln V was on average 1.0 eV from the measured one and its dE/dP 7 meV per GPa, though a soft crystal's error per GPa can be many times that."}, "notes": ["The slopes leave out spin–orbit coupling, which can change them."], "caution": "Some of these results are doubtful; see the notes after them.", "values": {"gap_slope_with_pressure_meV_per_GPa": -5.4, "gap_slope_with_log_volume_eV": 1.46, "least_direct_gap_slope_with_log_volume_eV": 0.99, "hydrostatic_bulk_modulus_GPa": 268}, "structure": {"cell": {"a": 6.912, "c": 5.933}, "sites": [["Ta", "4a", 0, 0, 0], ["Nb", "4a", 0, 0, 0.4636], ["O", "8b", 0, 0.2107, 0.7367], ["O", "8b", 0, 0.2198, 0.2127]], "relaxed_in": "r²SCAN", "starting_structure": "a guess, made by putting other elements into another crystal's structure, and relaxing or resizing it with learned potentials"}, "ground_state": {"method": "r²SCAN", "program": "dft", "energy_above_hull_meV_per_atom": 81, "band_gap_eV": 0.37, "band_gap_with_spin_orbit_eV": 0.36, "magnetic_order": "none"}, "notes_on_the_results": {"notes": ["With 1% less and more volume (steps of 0.01 in ln V), and the shape and atoms relaxed, the pressure changes by +2.74 and −2.62 GPa, which is a bulk modulus of 268 GPa. Each 1% of volume changes a by 0.31% and c by 0.38%.", "The r²SCAN gap changes by −15 meV when squeezed and by +15 meV when stretched, so dE/d ln V is 1.46 eV and dE/dP is −5.4 meV per GPa.", "The least direct gap changes by −10 meV when squeezed and by +10 meV when stretched, so its dE/d ln V is 0.99 eV and its dE/dP is −3.7 meV per GPa.", "A slope of under 1 eV in the volume is within the method's error, so even its sign is unsure.", "The remaining notes are on the crystal's structure and ground state.", "Another structure of this formula, one from OQMD in space group C2/m, lies 24 meV per atom below the crystal.", "In r²SCAN, a gap as narrow as this crystal's is often half the real one, or less."]}, "run_times": {"this_property": ["r²SCAN relaxation in a fixed cell, 5 runs (12 atoms, 256 k-points): from 6 s (2 steps) to 22 s (5 steps) on 16 vCPUs, summing to 61 s.", "r²SCAN single point with band energies, 3 runs (12 atoms, 192 k-points, bands at 40 k-points): 19 s each on 4 vCPUs (Intel Xeon), summing to 57 s.", "Together these used 20 vCPU-minutes."]}}